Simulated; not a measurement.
{"formula": "SrGaSiH", "space_group": "P3m1", "property": "effective masses", "method": {"name": "r²SCAN without spin–orbit coupling or phonons, as the bare bands' conductivity masses, averaged over each edge's carriers at 300 K", "program": "The DFT code and BoltzTraP2 26.3.1", "known_error": "In our tests against HSE06 with spin–orbit coupling, r²SCAN's mean masses were 8% off for the electrons of 12 semiconductors and 13% off for the holes of nine, which were mostly too light."}, "notes": ["A carrier's mass is the harmonic mean over directions.", "The distance to the next band is the least at one k-point, among the states within 0.1 eV of the edge."], "structure": {"cell": {"a": 4.164, "c": 4.987}, "sites": [["Sr", "1a", 0, 0, 0], ["Ga", "1b", "1/3", "2/3", 0.4499], ["Si", "1c", "2/3", "1/3", 0.5525], ["H", "1b", "1/3", "2/3", 0.1006]], "relaxed_in": "r²SCAN", "starting_structure": "a calculated one from the Materials Project"}, "values": {"electron_mass_mₑ": 0.29, "electron_masses_by_direction_mₑ": {"in the ab plane": 0.22, "along c": 0.74}, "electron_density_of_states_mass_mₑ": 0.99, "effective_density_of_conduction_states_at_300_K_per_cm3": 2.5e+19, "conduction_bottom_at": "M", "distance_to_the_next_conduction_band_eV": 1.17, "hole_mass_mₑ": 0.55, "hole_masses_by_direction_mₑ": {"in the ab plane": 0.54, "along c": 0.58}, "hole_density_of_states_mass_mₑ": 0.74, "effective_density_of_valence_states_at_300_K_per_cm3": 1.6e+19, "valence_top_at": "A", "distance_to_the_next_valence_band_eV": 0.12}, "ground_state": {"method": "r²SCAN", "program": "dft", "energy_above_hull_meV_per_atom": 0, "magnetic_order": "none"}, "notes_on_the_results": {"notes": ["The remaining notes are on the crystal's structure and ground state.", "At its size, the gap in r²SCAN is typically 20 to 40% too narrow, by our tests, and can be under half the real one."]}, "run_times": {"this_property": ["r²SCAN single point with band energies, 6 runs (4 atoms, 448 k-points): from 5 s (bands at 1 k-point) to 21 s (bands at 320 k-points) on 4 vCPUs, summing to 58 s.", "BoltzTraP2, band interpolation and Boltzmann transport (4 atoms, 4 bands, 577 irreducible k-points): 16 s on 4 vCPUs (AMD EPYC).", "Together these used 4.9 vCPU-minutes."]}}